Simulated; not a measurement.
{"formula": "BeCdSi2As4", "space_group": "I-4", "property": "quasiparticle band gap", "method": {"name": "G₀W₀ from r²SCAN, without phonons or spin–orbit coupling, but for the values that name the coupling", "program": "dft", "known_error": "In our tests on 44 semiconductors without heavy atoms, none an oxide, G₀W₀ from r²SCAN missed the measured band gap by 0.15 eV on average, and was more often too wide."}, "notes": ["Those differ slightly, which adds to the error of any difference between the runs, and can by itself fail a check.", "For the gap with spin–orbit coupling, each band edge is moved as the coupling moves it in r²SCAN.", "The DFT code gives the quasiparticle levels, and our own scripts extrapolate them in plane waves and k-points and interpolate them onto a denser mesh of k-points.", "Coordinates of k are in the reciprocal axes of the conventional cell."], "structure": {"cell": {"a": 5.594, "c": 10.926}, "sites": [["Be", "2a", 0, 0, 0], ["Cd", "2c", 0, 0.5, 0.25], ["Si", "2b", 0, 0, 0.5], ["Si", "2d", 0, 0.5, 0.75], ["As", "8g", 0.2263, 0.262, 0.8851]], "relaxed_in": "r²SCAN", "starting_structure": "a calculated one from the Open Quantum Materials Database"}, "values": {"band_gap_eV": 1.95, "gap_type": "indirect", "valence_top_at": "Γ", "conduction_bottom_at": "zone-boundary point k = (0.5, 0.5, 0)", "least_direct_gap_eV": 2.06, "least_direct_gap_at": "Γ", "numerical_error_eV": 0.06, "quasiparticle_weight_at_valence_top": 0.78, "quasiparticle_weight_at_conduction_bottom": 0.78, "gap_between_the_same_states_in_r²SCAN_eV": 1.44, "gap_between_the_same_states_with_bare_exchange_eV": 6.5, "band_gap_with_spin_orbit_eV": 1.85, "least_direct_gap_with_spin_orbit_eV": 1.96}, "ground_state": {"method": "r²SCAN", "program": "dft", "energy_above_hull_meV_per_atom": 44, "band_gap_eV": 1.44, "magnetic_order": "none"}, "notes_on_the_results": {"notes": ["On 75 k-points, with the screening and the empty bands cut off at 100 eV, G₀W₀'s gap is an unconverged 1.86 eV. Extrapolating the mesh, from 32 and 75 points, changes that by −0.02 eV. Extrapolating the basis, by runs with harder PAW files and cutoffs of up to 260 eV on a coarser mesh, and by a remainder that is fitted to higher cutoffs in small cells, changes it by +0.10 eV. The numerical error is about ±0.06 eV, mostly from the basis."]}, "run_times": {"this_property": ["G₀W₀@r²SCAN quasiparticle energies with their ground state, 2 runs (8 atoms, 433 bands, 100 eV screening cutoff): 8 s (4 k-points) and 30 s (32 k-points) on 4 vCPUs (AMD EPYC).", "G₀W₀@r²SCAN quasiparticle energies with their ground state (8 atoms, 75 k-points, 433 bands, 100 eV screening cutoff): 25 s on 16 vCPUs (AMD EPYC).", "G₀W₀@r²SCAN quasiparticle energies with their ground state, 3 runs (8 atoms, 4 k-points): from 55 s (464 bands, 105 eV screening cutoff) to 8.6 min (1,674 bands, 260 eV screening cutoff) on 4 vCPUs (AMD EPYC), summing to 11 min.", "r²SCAN single point with band energies (8 atoms, 4×4×4 k-mesh, bands at 17 k-points): 6 s on 4 vCPUs (Intel Xeon 6975P-C).", "r²SCAN+SOC single point with band energies (8 atoms, 4×4×4 k-mesh, with a search for the band edges over many further k-points): 12 s on 16 vCPUs (AMD EPYC).", "Together these used 58 vCPU-minutes."]}}